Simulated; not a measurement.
{"formula": "Y3Ni11Ge4", "space_group": "P6_3/mmc", "property": "plasma frequency and Fermi velocity", "method": {"name": "r²SCAN", "program": "The DFT code and BoltzTraP2 26.3.1", "known_error": "In our tests on 28 metals, its plasma frequencies missed the measured ones by 13% in the median and were mostly too high, most of all in the magnets Fe and FeSn, at 1.7 and 2.6 times the measured."}, "notes": ["BoltzTraP2 interpolated the bands from 1600 irreducible k-points. The sums over the Fermi surface are at 300 K, without spin–orbit coupling. The plasma frequency is Drude's, unscreened. All electrons are taken to have one mean free path λ, which isn't calculated. Correlations that make electrons heavier are left out."], "values": {"plasma_frequency_eV": 1.93, "rms_fermi_velocity_1e5_m_per_s": 1.54, "resistivity_times_mean_free_path_1e-16_ohm_m2": 22.7, "lowest_plasma_frequency_eV": 1.81, "highest_plasma_frequency_eV": 2.14, "resistivity_times_mean_free_path_along_best_axis_1e-16_ohm_m2": 20.6, "resistivity_times_mean_free_path_along_worst_axis_1e-16_ohm_m2": 24.0}, "structure": {"cell": {"a": 8.265, "c": 8.504}, "sites": [["Y", "6h", 0.1951, 0.3902, 0.25], ["Ni", "4f", "1/3", "2/3", 0.5074], ["Ni", "6h", 0.5655, 0.131, 0.25], ["Ni", "12k", 0.1594, 0.3188, 0.5962], ["Ge", "2b", 0, 0, 0.25], ["Ge", "6g", 0.5, 0, 0]], "relaxed_in": "r²SCAN", "starting_structure": "a calculated one from the Materials Cloud three-dimensional crystals database, as copied in the data set Massive Atomic Diversity"}, "ground_state": {"method": "r²SCAN", "program": "dft", "energy_above_hull_meV_per_atom": 123, "magnetic_order": "none"}, "notes_on_the_results": {"notes": ["The plasma frequency is 1.81 eV in the ab plane and 2.14 along c, with a root mean square of 1.93. On their own k-mesh, these sums have 0.84 states per eV and atom at the Fermi level.", "The resistivity times λ is 24.0 × 10⁻¹⁶ Ω m² in the ab plane and 20.6 along c, with a harmonic mean of 22.7."]}, "run_times": {"this_property": ["r²SCAN single point with band energies, 16 runs (36 atoms, 5×5×5 k-mesh): from 28 s (bands at 28 k-points) to 3.1 min (bands at 320 k-points) on 16 vCPUs, summing to 34 min.", "BoltzTraP2, band interpolation and Boltzmann transport, 6 runs (36 atoms): from 4 s (17 bands, 28 irreducible k-points) to 30 s (18 bands, 1,600 irreducible k-points) on 4 vCPUs (AMD EPYC), summing to 57 s.", "Together these used 9.1 vCPU-hours."]}}